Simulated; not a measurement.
{"formula": "MgZn7Se8", "space_group": "F-43m", "property": "a dopant's or impurity's charge states, levels and formation energy", "of": {"defect": "B on Se's site", "site": ["Se", "16e", 0.6251, 0.6251, 0.6251]}, "series": ["Guests on Se's site in MgZn7Se8 (F-43m)", "B on Se's site in different crystals"], "results": {"r²SCAN": {"method": {"name": "r²SCAN supercell at one k-point, searched from several starting structures in PBEsol, corrected for its size, and set against HSE06's band edges, with the energies of the states that are stable or nearly so from a larger supercell of 128 atoms", "program": "VASP 6.6.1 for the supercells and the alignment of the band edges, and our DFT code for the host's permittivities, gap in HSE06 and competing phases, with our own scripts for the search, the relaxations and the size correction", "known_error": "As it's run here, against 16 measured levels of s and p elements on a site (12 in Si or Ge), this method was 0.09 eV off on average, or 7% of the gap (34% at worst), where guessing mid-gap is 31% off. That passed our mark. It gave no value for 2 more. The tests of the method as it's run here weren't blind: the calculation, and our rules for which values count, were refined after results on those cases had been seen, though nothing was fitted to them. Formation energies were checked only for 8 interstitial 3d metals in Si, and were 0.43 eV (16%) from measured ones on average, and mostly too low.", "formation_energies": "They are VASP's, all raised by 0.02 eV, which is our DFT code's difference from it on single points at a charge of −1, each with its own elements. That is because VASP's PAW files here are lighter."}, "values": {"host_band_gap_in_HSE06_eV": 2.5, "stable_charges": [3, 0, -1, -2], "further_charges_may_be_stable": true, "transition_levels": [{"charges": "+3/0", "above_valence_band_eV": 0.82, "below_conduction_band_eV": 1.67}, {"charges": "0/-1", "above_valence_band_eV": 1.14, "below_conduction_band_eV": 1.35}, {"charges": "-1/-2", "above_valence_band_eV": 1.89, "below_conduction_band_eV": 0.6}], "formation_energy_with_fermi_level_at_valence_band_top_eV": {"+3": 1.87, "+2": 2.77, "+1": 3.54, "0": 4.34, "-1": 5.48, "-2": 7.37, "-3": 10.18}, "formation_energy_with_fermi_level_in_mid_gap_eV": 4.23, "growth_for_these_energies": {"favours_the_defect": "most", "chemical_potentials_from_elements_at_0_K_eV": {"B": -0.01, "Se": -1.7}, "in_equilibrium_with": ["the phases into which the crystal would decompose, in its place", "elemental Zn", "solid MgB₇ from the Materials Project", "solid ZnSe from the Materials Project", "solid MgSe from the Materials Project"]}, "unpaired_electrons": {"+3": 0, "0": 1, "-1": null, "-2": 1}, "capture_of_a_carrier": {"charge_before": 0, "captures": "electron", "zero_phonon_line_eV": 1.36, "relaxation_energy_eV": 1.12, "classical_barrier_to_nonradiative_capture_eV": 0.01, "emission_peak_if_radiative_eV": null, "emission_width_at_300_K_eV": null}}, "bader_charges": {"method": "Bader's partition of r²SCAN's density in our DFT code, on VASP's structures and spins, in units of e. They are usually much smaller than formal charges.", "by_the_cell's_charge": {"+3": {"guest": 0.46, "atom_that_it_replaces": -0.84, "nearest_neighbours": [{"element": "Zn", "count": 1, "mean_charge": 0.68, "in_the_perfect_crystal": 0.84}, {"element": "Se", "count": 2, "mean_charge": -0.78, "in_the_perfect_crystal": -0.84}]}, "0": {"guest": -0.41, "atom_that_it_replaces": -0.84, "nearest_neighbours": [{"element": "Zn", "count": 3, "mean_charge": 0.68, "in_the_perfect_crystal": 0.84}]}, "−1": {"guest": -0.64, "atom_that_it_replaces": -0.84, "nearest_neighbours": [{"element": "Zn", "count": 4, "mean_charge": 0.68, "in_the_perfect_crystal": 0.84}]}, "−2": {"guest": -0.67, "atom_that_it_replaces": -0.84, "nearest_neighbours": [{"element": "Zn", "count": 4, "mean_charge": 0.61, "in_the_perfect_crystal": 0.84}]}}}, "second_code": {"method": "Our DFT code repeated the stable states in r²SCAN as single points on VASP's structures and spins, with its own PAW files and its own energies of the elements. It then searched each for a lower electronic state, with the spin free and the atoms held. The structures, the band edges, any change in a larger supercell and any hydrogen-like estimate are taken from the first calculation, so those aren't checked.", "levels_above_valence_band": {"(+3/0)": {"VASP_eV": 0.82, "dft_eV": 0.84, "difference_as_percent_of_the_gap": 0.6}, "(0/−1)": {"VASP_eV": 1.14, "dft_eV": 1.13, "difference_as_percent_of_the_gap": -0.4}, "(−1/−2)": {"VASP_eV": 1.89, "dft_eV": 1.89, "difference_as_percent_of_the_gap": -0.1}}, "formation_energy_from_the_elements_in_mid_gap": {"VASP_eV": 5.91, "dft_eV": 5.93, "difference_as_percent": 0.4}, "search_by_charge": {"+3": "It found no state more than 0.05 eV lower.", "0": "It found no state more than 0.05 eV lower.", "−1": "It found no state more than 0.05 eV lower.", "−2": "It found no state more than 0.05 eV lower."}}, "g0w0": {"method": "Our DFT code ran G₀W₀ from r²SCAN, without spin–orbit coupling, on the host's own cell, with a k-mesh of 2×2×2, and on the defect's closed shells, with the supercell's 64 sites and one k-point. A closed shell's quasiparticle gives the level with the atoms held, and our own code corrects that for the cell's size, taking its charge as a point. VASP's energy of the relaxation that follows is added where an electron leaves, and subtracted where one arrives. A level that takes several electrons at once is the mean of its steps. These levels weren't converged in the cell's size or checked against measurements, and a d or f level can depend strongly on the functional from which G₀W₀ starts.", "host's_gap_eV": 2.88, "levels": {"(+3/0)": {"r²SCAN's_level_as_percent_of_HSE06's_gap": 33, "G₀W₀'s_level_above_its_valence_band_eV": 1.14, "as_percent_of_its_gap": 39, "steps": [{"from_charge": 3, "to_charge": 2, "G₀W₀'s_level_with_the_atoms_held_eV": 2.12, "r²SCAN's_relaxation_energy_eV": 0.83}, {"from_charge": 1, "to_charge": 2, "G₀W₀'s_level_with_the_atoms_held_eV": 0.48, "r²SCAN's_relaxation_energy_eV": 0.45}, {"from_charge": 1, "to_charge": 0, "G₀W₀'s_level_with_the_atoms_held_eV": 2.64, "r²SCAN's_relaxation_energy_eV": 1.5, "change_in_a_larger_supercell_eV": 0.06}]}}}}, "HSE06": {"method": {"name": "HSE06 supercell at one k-point, with the atoms relaxed from where r²SCAN left them after a search in PBEsol, and also from where the other hybrid did, and corrected for its size, with r²SCAN's changes of energy in a larger supercell of 128 atoms", "program": "Our DFT code, after the semilocal runs in VASP 6.6.1, with our own scripts for the search, the relaxations and the size correction", "known_error": "As it's run here, against 18 measured levels of s and p elements on a site (13 in Si or Ge), this method was 0.08 eV off on average, or 9% of the gap (36% at worst), and mostly too high, where guessing mid-gap is 32% off. That passed our mark. The tests of the method as it's run here weren't blind: the calculation, and our rules for which values count, were refined after results on those cases had been seen, though nothing was fitted to them."}, "values": {"host_band_gap_eV": 2.5, "stable_charges": [3, 1, 0, -1, -2], "further_charges_may_be_stable": true, "transition_levels": [{"charges": "+3/+1", "above_valence_band_eV": 0.94, "below_conduction_band_eV": 1.56}, {"charges": "+1/0", "above_valence_band_eV": 1.03, "below_conduction_band_eV": 1.47}, {"charges": "0/-1", "above_valence_band_eV": 1.19, "below_conduction_band_eV": 1.31}, {"charges": "-1/-2", "above_valence_band_eV": 1.97, "below_conduction_band_eV": 0.52}], "capture_of_a_carrier": {"charge_before": 0, "captures": "electron", "zero_phonon_line_eV": 1.31, "relaxation_energy_eV": 1.16, "classical_barrier_to_nonradiative_capture_eV": 0.0, "emission_peak_if_radiative_eV": null, "emission_width_at_300_K_eV": null}}}, "DD-RSH-CAM": {"method": {"name": "DD-RSH-CAM supercell at one k-point, with the atoms relaxed from where r²SCAN left them after a search in PBEsol, and corrected for its size, with r²SCAN's changes of energy in a larger supercell of 128 atoms", "program": "Our DFT code, after the semilocal runs in VASP 6.6.1, with our own scripts for the search, the relaxations and the size correction", "known_error": "As it's run here, against 16 measured levels of s and p elements on a site (13 in Si or Ge), this method was 0.10 eV off on average, or 10% of the gap (42% at worst), and mostly too high, where guessing mid-gap is 31% off. That passed our mark. It gave no value for 2 more. The tests of the method as it's run here weren't blind: the calculation, and our rules for which values count, were refined after results on those cases had been seen, though nothing was fitted to them."}, "values": {"host_band_gap_eV": 3.2, "stable_charges": [3, 0, -1, -2], "further_charges_may_be_stable": true, "transition_levels": [{"charges": "+3/0", "above_valence_band_eV": 1.27, "below_conduction_band_eV": 1.94}, {"charges": "0/-1", "above_valence_band_eV": 1.55, "below_conduction_band_eV": 1.65}, {"charges": "-1/-2", "above_valence_band_eV": 2.48, "below_conduction_band_eV": 0.72}], "capture_of_a_carrier": {"charge_before": 0, "captures": "electron", "zero_phonon_line_eV": 1.65, "relaxation_energy_eV": 0.53, "mean_phonon_energy_meV": 31, "huang_rhys_factor": 17.0, "classical_barrier_to_nonradiative_capture_eV": 0.59, "emission_peak_if_radiative_eV": 1.12, "emission_width_at_300_K_eV": 0.41}}}}, "formation_energy_from_the_elements_in_mid_gap": {"about": "The guest comes from its element at 0 K, and any atom that it replaces returns to its own, so no compound limits their chemical potentials. The Fermi level is in the middle of HSE06's gap, and each method has its own lowest charge there. The elements have r²SCAN's structures and magnetic orders in each method, but for weak moments and moves worth under 0.05 eV, and any change that r²SCAN found in a larger supercell is added in each. Unless it's noted otherwise, the r²SCAN and rev-vdW-DF2 values are VASP's, shifted by our DFT code's difference from it on single points in r²SCAN. The HSE06 value comes from the same code and supercells as its levels, with no dispersion forces. The rev-vdW-DF2 value comes from single points in VASP on r²SCAN's structures and spins, at each charge within 0.5 eV of the lowest in r²SCAN. HSE06's and rev-vdW-DF2's formation energies haven't been checked against measurements.", "r²SCAN": {"program": "VASP, shifted towards our DFT code", "charge": -1, "energy_eV": 5.93}, "HSE06": {"program": "our DFT code", "charge": -1, "energy_eV": 6.25, "by_charge_with_fermi_level_at_valence_band_top_eV": {"+3": 3.41, "+1": 5.29, "0": 6.31, "−1": 7.5, "−2": 9.47}}, "rev-vdW-DF2": {"program": "VASP, shifted towards our DFT code", "charge": -1, "energy_eV": 5.44}, "agreement": {"on_the_sign": "they agree", "spread_eV": 0.81}}, "explaining_quantities": {"about": "These are for the first supercell, and the charges that came out stable, except those whose energy is only an estimate. Each functional relaxes from the last one's structure, and stops once it's predicted to gain under 8 meV more (16 in r²SCAN, after its first step), so distances may be a few hundredths of an Å off its own minimum, or still the last one's. One k-point can split bonds that should be equal, by as much as 6% for a soft centre in a narrow gap, and so a splitting of that size doesn't show a real distortion. A guest's move off its site may be false too. Orbitals are Kohn–Sham ones at the supercell's one k-point, which misses the band edges, and count from that functional's own valence-band top with no correction for the cell's charge, so they aren't transition levels. The nearest atoms needn't all be bonded.", "host_band_edges_on_r²SCAN's_structure_with_the_mean_potentials_aligned": {"r²SCAN": {"valence_band_top_eV": 0.0, "conduction_band_bottom_eV": 1.95}, "HSE06": {"valence_band_top_eV": -0.34, "conduction_band_bottom_eV": 2.15}}, "host_static_permittivity_in_r²SCAN_principal_values": [9.2, 9.2, 9.2], "r²SCAN": {"moments_and_shares": "within VASP's atomic spheres", "nearest_atoms_of_the_replaced_atom_Å": {"Zn": [2.47, 2.47, 2.47, 2.47]}, "by_charge": {"+3": {"nearest_atoms_Å": {"Se": [2.0, 2.01], "Zn": [2.01, 2.88]}, "guest_off_its_site_Å": 2.46, "largest_move_of_a_host_atom_Å": 0.99, "the_cell's_moment_μB": 0, "highest_filled_orbital": {"percent_on_the_guest": 7}, "lowest_empty_orbital": {"eV": 2.05, "percent_on_the_guest": 46}}, "0": {"nearest_atoms_Å": {"Zn": [2.04, 2.13, 2.13], "Se": [3.56]}, "guest_off_its_site_Å": 0.54, "largest_move_of_a_host_atom_Å": 0.56, "the_cell's_moment_μB": 1, "moment_on_the_guest_μB": 0.25, "highest_filled_orbital": {"eV": 0.25, "percent_on_the_guest": 24}, "lowest_empty_orbital": {"eV": 1.3, "percent_on_the_guest": 27}}, "-1": {"is_settled": false, "no_atom_moved_in_this_functional": true, "nearest_atoms_Å": {"Zn": [2.04, 2.11, 2.16, 2.17]}, "guest_off_its_site_Å": 0.11, "largest_move_of_a_host_atom_Å": 0.42, "the_cell's_moment_μB": 2, "moment_on_the_guest_μB": 0.46, "highest_filled_orbital": {"eV": 0.44, "percent_on_the_guest": 26}, "lowest_empty_orbital": {"eV": 1.37, "percent_on_the_guest": 24}}, "-2": {"nearest_atoms_Å": {"Zn": [2.04, 2.04, 2.05, 2.07]}, "guest_off_its_site_Å": 0.03, "largest_move_of_a_host_atom_Å": 0.51, "the_cell's_moment_μB": 1, "moment_on_the_guest_μB": 0.24, "highest_filled_orbital": {"eV": 0.88, "percent_on_the_guest": 27}, "lowest_empty_orbital": {"eV": 1.96, "percent_on_the_guest": 22}}}}, "HSE06": {"moments_and_shares": "Hirshfeld's and Voronoi's, in our DFT code", "nearest_atoms_of_the_replaced_atom_Å": {"Zn": [2.47, 2.47, 2.47, 2.47]}, "by_charge": {"+3": {"nearest_atoms_Å": {"Se": [1.99, 2.0], "Zn": [2.03, 2.89]}, "guest_off_its_site_Å": 2.46, "largest_move_of_a_host_atom_Å": 0.99, "the_cell's_moment_μB": 0, "highest_filled_orbital": {"percent_on_the_guest": 11}, "lowest_empty_orbital": {"eV": 2.65, "percent_on_the_guest": 46}}, "+1": {"nearest_atoms_Å": {"Se": [2.07], "Zn": [2.07, 2.07, 2.93]}, "guest_off_its_site_Å": 1.21, "largest_move_of_a_host_atom_Å": 1.07, "the_cell's_moment_μB": 0, "highest_filled_orbital": {"eV": 0.75, "percent_on_the_guest": 31}, "lowest_empty_orbital": {"eV": 2.64, "percent_on_the_guest": 41}}, "0": {"nearest_atoms_Å": {"Zn": [2.05, 2.14, 2.15], "Se": [3.55]}, "guest_off_its_site_Å": 0.55, "largest_move_of_a_host_atom_Å": 0.56, "the_cell's_moment_μB": 1, "moment_on_the_guest_μB": 0.41, "highest_filled_orbital": {"eV": 0.28, "percent_on_the_guest": 31}, "lowest_empty_orbital": {"eV": 1.89, "percent_on_the_guest": 37}}, "-1": {"nearest_atoms_Å": {"Zn": [2.05, 2.13, 2.18, 2.19]}, "guest_off_its_site_Å": 0.12, "largest_move_of_a_host_atom_Å": 0.41, "the_cell's_moment_μB": 2, "moment_on_the_guest_μB": 0.73, "highest_filled_orbital": {"eV": 0.55, "percent_on_the_guest": 33}, "lowest_empty_orbital": {"eV": 2.0, "percent_on_the_guest": 32}}, "-2": {"nearest_atoms_Å": {"Zn": [2.04, 2.05, 2.05, 2.07]}, "guest_off_its_site_Å": 0.03, "largest_move_of_a_host_atom_Å": 0.52, "the_cell's_moment_μB": 1, "moment_on_the_guest_μB": 0.37, "highest_filled_orbital": {"eV": 1.01, "percent_on_the_guest": 36}, "lowest_empty_orbital": {"eV": 2.57, "percent_on_the_guest": 31}}}}, "DD-RSH-CAM": {"moments_and_shares": "Hirshfeld's and Voronoi's, in our DFT code", "nearest_atoms_of_the_replaced_atom_Å": {"Zn": [2.47, 2.47, 2.47, 2.47]}, "by_charge": {"+3": {"nearest_atoms_Å": {"Se": [1.99, 1.99], "Zn": [2.06, 2.9]}, "guest_off_its_site_Å": 2.44, "largest_move_of_a_host_atom_Å": 0.96, "the_cell's_moment_μB": 0, "highest_filled_orbital": {"eV": -0.17, "percent_on_the_guest": 18}, "lowest_empty_orbital": {"eV": 3.16, "percent_on_the_guest": 45}}, "0": {"nearest_atoms_Å": {"Zn": [2.29, 2.29, 2.29, 2.3]}, "guest_off_its_site_Å": 0.0, "largest_move_of_a_host_atom_Å": 0.18, "the_cell's_moment_μB": 3, "moment_on_the_guest_μB": 1.3, "highest_filled_orbital": {"eV": 0.17, "percent_on_the_guest": 28}, "lowest_empty_orbital": {"eV": 2.38, "percent_on_the_guest": 36}}, "-1": {"nearest_atoms_Å": {"Zn": [2.08, 2.17, 2.21, 2.22]}, "guest_off_its_site_Å": 0.14, "largest_move_of_a_host_atom_Å": 0.39, "the_cell's_moment_μB": 2, "moment_on_the_guest_μB": 0.79, "highest_filled_orbital": {"eV": 0.84, "percent_on_the_guest": 36}, "lowest_empty_orbital": {"eV": 2.74, "percent_on_the_guest": 34}}, "-2": {"nearest_atoms_Å": {"Zn": [2.05, 2.06, 2.06, 2.08]}, "guest_off_its_site_Å": 0.04, "largest_move_of_a_host_atom_Å": 0.51, "the_cell's_moment_μB": 1, "moment_on_the_guest_μB": 0.39, "highest_filled_orbital": {"eV": 1.2, "percent_on_the_guest": 40}, "lowest_empty_orbital": {"eV": 3.29, "percent_on_the_guest": 32}}}}}, "structure": {"host": {"relaxed_in": "r²SCAN", "relaxed_by": "our DFT code", "cell": {"a": 11.404}, "sites": [["Mg", "4a", 0, 0, 0], ["Zn", "4b", 0.5, 0.5, 0.5], ["Zn", "24g", 0.0001, 0.25, 0.25], ["Se", "16e", 0.128, 0.128, 0.128], ["Se", "16e", 0.6251, 0.6251, 0.6251]], "starting_structure": "an ordered model of a disordered alloy, made by putting other elements into a structure from the Materials Project or the Crystallography Open Database and relaxing it with the learned potential PET-OMat"}, "defect_in_r²SCAN": {"supercell_vectors_Å": [[0.0, 11.404, 0.0], [-11.404, 0.0, 0.0], [0.0, 0.0, 11.404]], "the_16_nearest_atoms_from_the_guest_by_charge_Å": {"+3": [["Se", 1.1, 1.66, -0.07], ["Se", 0.39, -0.97, 1.71], ["Zn", -0.66, -0.18, -1.89], ["Zn", 2.67, 0.09, 1.09], ["Zn", -0.61, 3.05, 1.17], ["Zn", -0.34, -3.22, 1.18], ["Se", -2.09, 1.61, 2.48], ["Se", 0.85, -1.41, -3.33], ["Zn", -0.73, 0.17, 3.87], ["Se", -1.9, 1.32, -3.29], ["Zn", -3.79, 0.39, 1.35], ["Se", 3.78, -1.4, -0.39], ["Mg", 2.31, -2.84, -1.87], ["Zn", 2.35, 2.9, -1.97], ["Se", 0.89, -4.37, -0.45], ["Se", -1.93, 4.3, -0.39]], "0": [["Zn", 0.95, 0.95, -1.53], ["Zn", 0.81, -1.57, 1.18], ["Zn", -1.57, 0.82, 1.18], ["Se", 2.51, 2.51, -0.24], ["Zn", -2.1, -2.09, -1.98], ["Se", 2.48, -0.33, 2.61], ["Se", -0.33, 2.48, 2.61], ["Se", 2.37, -3.15, -0.14], ["Se", -3.15, 2.37, -0.14], ["Se", 2.45, -0.28, -3.12], ["Se", -0.28, 2.45, -3.12], ["Se", -0.33, -3.23, 2.59], ["Se", -3.23, -0.33, 2.59], ["Zn", 3.91, 1.1, 1.19], ["Zn", 1.1, 3.92, 1.19], ["Zn", 1.11, 1.11, 4.06]], "-1, not settled": [["Zn", 1.23, 1.19, -1.11], ["Zn", -1.33, -1.31, -1.0], ["Zn", -1.34, 1.1, 1.3], ["Zn", 1.14, -1.32, 1.3], ["Se", 0.03, 2.73, -2.77], ["Se", 2.75, 0.02, -2.79], ["Se", -0.08, -2.85, -2.7], ["Se", -2.85, -0.08, -2.71], ["Se", -0.07, 2.73, 2.86], ["Se", 2.81, 2.8, 0.06], ["Se", -2.89, 2.71, 0.11], ["Se", 2.74, -0.06, 2.87], ["Se", 2.72, -2.89, 0.11], ["Se", -0.01, -2.91, 2.86], ["Se", -2.92, -0.02, 2.87], ["Se", -2.91, -2.91, 0.09]], "-2": [["Zn", 1.23, 1.23, -1.07], ["Zn", 1.21, -1.34, 0.95], ["Zn", -1.34, 1.21, 0.96], ["Zn", -1.29, -1.29, -0.98], ["Se", 2.77, -0.08, 2.77], ["Se", -0.08, 2.77, 2.77], ["Se", 0.07, -2.87, 2.73], ["Se", -2.87, 0.07, 2.73], ["Se", 2.76, 0.05, -2.86], ["Se", 0.05, 2.76, -2.86], ["Se", -2.82, -0.07, -2.8], ["Se", -0.06, -2.83, -2.8], ["Se", 2.85, 2.85, 0.01], ["Se", -2.96, 2.84, -0.02], ["Se", 2.84, -2.96, -0.02], ["Se", -2.9, -2.9, 0.02]]}}}, "notes": {"on all the methods": ["Charges from +3 to −3 were calculated, in a supercell of 64 atoms whose images lie 11.4 Å apart. There, at one mean-value k-point, away from Γ, VASP relaxed 141 defect structures with PBEsol, and then, with r²SCAN, the best at each charge that the defect held. A relaxation stops, often at its first step in the second functional, once it is predicted to gain under 4 meV more in the first or 8 meV in the second (16 after its first step), and that gain is counted. One that runs out of steps may have up to 50 meV left. The size correction (after Kumagai and Oba) uses a static permittivity of 9.2. Of the structures in PBEsol, 52 began from random distortions on the reported site, at charges of +3, +2, +1, 0, −1, −2 and −3. Where PBEsol left other forms near the best there, the lowest few were relaxed in r²SCAN too. Last, ten in PBEsol began from the best structure of a nearby charge. That stage, with its finds carried to nearby charges, lowered the first supercell's own state by 0.18 eV at +3. Since the first supercell's size can decide between close structures, seven more of them, at charges of +3, +1 and 0, were relaxed in r²SCAN in a larger one too. No clearly lower state came of that. Each of two sites of Se had its own search through the charges. The numbers here are for the site Se2, on which the defect costs least in r²SCAN, to within 0.05 eV, at a charge of 0.", "The levels on the other site are only for information, and are from r²SCAN's energies in the first supercell, counted from HSE06's valence-band top. On Se1 it costs 0.02 eV more in mid-gap, and has (+3/0) at 0.78 eV; (0/−1) at 1.21 eV; (−1/−2) at 2.01 eV.", "No charge more positive than +3 was calculated, though it may reach one, so a level may be missing, and the formation energy too high.", "At a charge of +3 it has moved so far that it is really an interstitial beside a vacancy.", "Only the nearest neighbours are listed, so longer bonds may be left out.", "An element's sites are numbered in the order in which the structure lists them.", "Every value leaves out spin–orbit coupling, which in r²SCAN narrows the host's gap by 0.12 eV (6%).", "The host was relaxed with its symmetry kept. On a coarser k-mesh that both codes took, VASP's gap with the supercell's PAW files differs from our DFT code's in HSE06 by −0.019 eV (−0.7%), and in DD-RSH-CAM by −0.023 eV (−0.7%).", "DD-RSH-CAM's share of exact exchange comes from the electronic permittivity in r²SCAN, and wasn't made self-consistent. Fitted to the screening in the random-phase approximation on r²SCAN's bands, its inverse range is 1.22 Å⁻¹.", "The search can still miss a lower structure. In 91 settled defects of a random sample, twelve further random starting structures at each charge that they held lowered the least energy at some Fermi level by over 0.1 eV in 11, in r²SCAN's first supercell. The median of those falls was 0.4 eV (17% of the gap), and the largest 1.9 eV. Counting unstable charges too, 27 of 424 states fell by over 0.1 eV. This record's values include no such further random structures.", "At a charge of +3, the stage with random starts replaced the search's earlier state, for a gain of under 0.5 eV. That earlier state may not have gone on to any larger supercell or hybrid, where it could be the lower. ", "To scale any error here, 0.1 eV is 4% of this crystal's gap in HSE06. The tests and other runs of ours that the methods' notes cite mostly used earlier builds of the programs."], "on r²SCAN": ["Aligned by the mean electrostatic potential, HSE06's valence-band top lies 0.34 eV below r²SCAN's, and its conduction-band bottom 0.20 eV above r²SCAN's, whose gap is 1.95 eV with the supercell's settings. Unless it is said below, a deep level stays put while those edges move, so its depth changes by that edge's shift.", "With r²SCAN, VASP also relaxed the states that are stable or nearly so in a larger supercell, of 128 atoms whose images lie 16.1 Å apart, and corrected them likewise. That changed their energies by +0.11 eV at +3, +0.11 eV at +2, +0.11 eV at +1, +0.17 eV at 0, −0.02 eV at −1, +0.07 eV at −2, +0.06 eV at −2 with the hole trapped and +0.17 eV at −3. The results include those changes, while the structures and the relaxation that follows a capture are the first cell's. Any other charge takes the change of the nearest one that was repeated without a trapped carrier. Counting from the valence-band top, the first cell alone gave (+3/0) at 0.80 eV; (0/−1) at 1.33 eV; (−1/−2) at 1.80 eV. A still larger cell might move (0/−1) by up to as much again, either way.", "The level (+3/0) takes more than one electron at once, but there the charge +2 lies 0.07 eV higher and +1 lies 0.02 eV higher, so near that a negative U isn't shown.", "At a charge of −2, with one unpaired electron and 38% of the atoms' spin on one B, it has 4 Zn at 2.04 to 2.07 Å, where Se had 4 Zn at 2.47 Å. At a charge of −1, with two unpaired electrons and 37% of the atoms' spin on one B, it has 4 Zn at 2.04 to 2.17 Å, where Se had 4 Zn at 2.47 Å. At a charge of 0, with one unpaired electron and 40% of the atoms' spin on one B, it has 3 Zn at 2.04 to 2.13 Å, where Se had 4 Zn at 2.47 Å (of which 1 Zn is now 3.56 Å away), and lies 0.5 Å off the site. At a charge of +3, it has 2 Se at 2.00 Å and 1 Zn at 2.01 Å, where Se had 4 Zn at 2.47 Å (of which 3 Zn are now 3.44 to 5.39 Å away), and lies 2.5 Å off the site, and one Se atom has moved 1.0 Å towards the defect's site.", "At a charge of +1 it or the atoms near it can rearrange, but the best such structure that was found misses being stable by 0.02 eV where it comes nearest: it has 2 Zn at 2.06 Å and 1 Se at 2.07 Å, where Se had 4 Zn at 2.47 Å (of which 2 Zn are now 2.90 to 4.19 Å away), and lies 1.2 Å off the site, and one Se atom has moved 1.1 Å towards the defect's site.", "These energies put the crystal 8 meV per atom above its competing phases of other formulas, which is within the functional's error, so it is taken as level with them, which narrows the chemical potentials' range or fixes them.", "At a charge of 0 the defect can capture an electron from the conduction-band bottom, which frees 1.36 eV. The atoms then move, by 8.9 amu^½ Å in mass-weighted distance, and give 1.12 eV to phonons, so the emission peaks at 0.23 eV. Of that relaxation, 0.08 eV is the correction for the cell's size, mostly for the ions' polarisation beyond it. The motion and its forces are only those within the cell. By the forces that set off that motion, the phonons' mean energy is 14 meV, and so the Huang–Rhys factor is 79. That makes the band 0.30 eV wide at half its height in the cold, and 0.57 eV at 300 K. The two states' parabolas cross 0.01 eV up, which is the classical barrier to capture without light. Any error in HSE06's gap passes into these energies. Stiff modes rule the phonons' mean energy, so the Huang–Rhys factor is a lower bound. By these energies so much of what the capture frees goes to phonons that it would hardly give light, so its peak and width are only for information. In our tests of an earlier version of this method in GaN, emission peaks were 0.15 to 0.9 eV too low, or 4 to 26% of its gap.", "The spin isn't settled, since in the first supercell, with no unpaired electrons the charge of −1 lies only about 0.05 eV higher than with two.", "The size correction reaches 1.8 eV in the first supercell, so the energy at a charge of −3 is less sure. HSE06 often makes so wide a gap too narrow, by a few tenths of an eV or, in the widest, by over 2 eV, so levels may lie further from one edge or both than is given, and one just inside the true gap may be missed. The edges' error also passes into the formation energies of charged states, and of those with a shallow or localised carrier.", "The chemical potentials rest on energies at 0 K in r²SCAN, by our DFT code, of the elements, the host and any competing phases, each relaxed within its symmetry and searched for lower magnetic states in small cells. Those phases were picked from lists of known and predicted crystals by earlier calculations and learned potentials' estimates, so one may have been missed. Unmeasured cells that seem to be only the host with a little of the guest weren't counted."], "on HSE06": ["Our DFT code then relaxed the perfect cell and twelve of the defect's structures in HSE06, on the same lattice. The perfect cell's atoms hardly moved. The valence-band top and the gap of 2.50 eV are HSE06's by our DFT code for the crystal's own cell, whose atoms were relaxed likewise, but on a k-mesh and with its symmetry kept. That hardly changed the gap.", "At each structure's end our DFT code searched for a lower electronic state, with the net spin free. The atoms were held in that search, so it can miss a state that is lower only once they have moved. For the states that count it found none more than 0.03 eV lower.", "At a charge of 0 the defect was also relaxed from the structure and spin that it has in DD-RSH-CAM, which gave no clearly lower state that it holds tightly.", "With r²SCAN, VASP also relaxed the states that are stable or nearly so in a larger supercell, of 128 atoms whose images lie 16.1 Å apart, and corrected them likewise. That changed their energies by +0.11 eV at +3, +0.11 eV at +2, +0.11 eV at +1, +0.17 eV at 0, −0.02 eV at −1, +0.07 eV at −2 and +0.17 eV at −3. HSE06 wasn't run in that cell, and its energies at those charges are given the same changes. A still larger cell might move a level by up to as much again, either way. Any other charge takes the change of the nearest one that was repeated without a trapped carrier. Where its own hole is spread and not trapped, that state takes the change of the one without it.", "As the Fermi level rises through the gap, the defect's charge goes from +3 to +1, then 0, then −1, then −2. (+3/+1) lies 0.94 eV above the valence-band top and 1.56 eV below the conduction-band bottom. It takes more than one electron at once (negative U), and there the charge +2 lies 0.14 eV higher. (+1/0) lies 1.03 eV above the valence-band top and 1.47 eV below the conduction-band bottom. (0/−1) lies 1.19 eV above the valence-band top and 1.31 eV below the conduction-band bottom. (−1/−2) lies 1.97 eV above the valence-band top and 0.52 eV below the conduction-band bottom.", "Counting from the valence-band top, the study from r²SCAN's energies, in the same gap, has (+3/0) at 0.82 eV; (0/−1) at 1.14 eV; (−1/−2) at 1.89 eV.", "At a charge of −2, with one unpaired electron and 36% of the atoms' spin on one B, it has 4 Zn at 2.04 to 2.07 Å, where Se had 4 Zn at 2.47 Å. At a charge of −1, with two unpaired electrons and 37% of the atoms' spin on one B, it has 4 Zn at 2.05 to 2.19 Å, where Se had 4 Zn at 2.47 Å. At a charge of 0, with one unpaired electron and 41% of the atoms' spin on one B, it has 3 Zn at 2.05 to 2.15 Å, where Se had 4 Zn at 2.47 Å (of which 1 Zn is now 3.57 Å away), and lies 0.5 Å off the site. At a charge of +1, it has 2 Zn at 2.07 Å and 1 Se at 2.07 Å, where Se had 4 Zn at 2.47 Å (of which 2 Zn are now 2.93 to 4.20 Å away), and lies 1.2 Å off the site, and one Se atom has moved 1.1 Å towards the defect's site. At a charge of +3, it has 2 Se at 1.99 Å and 1 Zn at 2.03 Å, where Se had 4 Zn at 2.47 Å (of which 3 Zn are now 3.45 to 5.38 Å away), and lies 2.5 Å off the site, and one Se atom has moved 1.0 Å towards the defect's site.", "The defect's own relaxation in HSE06 gained 0.02 eV at +3, 0.02 eV at +2, 0.01 eV at +1, 0.02 eV at 0, 0.02 eV at −1, 0.01 eV at −2 and 0.01 eV at −3.", "At a charge of 0 the defect can capture an electron from the conduction-band bottom, which frees 1.31 eV. The atoms then move, by 8.9 amu^½ Å in mass-weighted distance, and give 1.16 eV to phonons, so the emission peaks at 0.15 eV. Of that relaxation, 0.09 eV is the correction for the cell's size, mostly for the ions' polarisation beyond it. The motion and its forces are only those within the cell. By the forces that set off that motion, the phonons' mean energy is 15 meV, and so the Huang–Rhys factor is 79. That makes the band 0.31 eV wide at half its height in the cold, and 0.58 eV at 300 K. The two states' parabolas cross 0.00 eV up, which is the classical barrier to capture without light. Any error in HSE06's gap passes into these energies. Stiff modes rule the phonons' mean energy, so the Huang–Rhys factor is a lower bound. By these energies so much of what the capture frees goes to phonons that it would hardly give light, so its peak and width are only for information. This hybrid's light, as it's calculated here, wasn't checked against measurement.", "The charge 0 is stable by only 0.08 eV, which is within this method's error, so it may not be stable at all. HSE06 often makes so wide a gap too narrow, by a few tenths of an eV or, in the widest, by over 2 eV, so levels may lie further from one edge or both than is given, and one just inside the true gap may be missed."], "on DD-RSH-CAM": ["Our DFT code then relaxed the perfect cell and eleven of the defect's structures in DD-RSH-CAM, on the same lattice. The perfect cell's atoms moved by up to 0.01 Å, which gained 0.01 eV, and the defect's structures were given the same moves beforehand. The valence-band top and the gap of 3.20 eV are DD-RSH-CAM's by our DFT code for the crystal's own cell, whose atoms were relaxed likewise, but on a k-mesh and with its symmetry kept. That hardly changed the gap. DD-RSH-CAM's share of exact exchange falls from 100% at short range to 16% at long range, which is the inverse of the crystal's electronic permittivity, and is half way between at 0.4 Å.", "At each structure's end our DFT code searched for a lower electronic state, with the net spin free. The atoms were held in that search, so it can miss a state that is lower only once they have moved. For the states that count it found none more than 0.03 eV lower.", "With r²SCAN, VASP also relaxed the states that are stable or nearly so in a larger supercell, of 128 atoms whose images lie 16.1 Å apart, and corrected them likewise. That changed their energies by +0.11 eV at +3, +0.11 eV at +2, +0.11 eV at +1, +0.17 eV at 0, −0.02 eV at −1, +0.07 eV at −2 and +0.17 eV at −3. DD-RSH-CAM wasn't run in that cell, and its energies at those charges are given the same changes. A still larger cell might move a level by up to as much again, either way. Any other charge takes the change of the nearest one that was repeated without a trapped carrier. Where its own hole is spread and not trapped, that state takes the change of the one without it.", "As the Fermi level rises through the gap, the defect's charge goes from +3 to 0, then −1, then −2. (+3/0) lies 1.27 eV above the valence-band top and 1.94 eV below the conduction-band bottom. It takes more than one electron at once, but there the charge +2 lies 0.05 eV higher and +1 lies 0.04 eV higher, so near that a negative U isn't shown. (0/−1) lies 1.55 eV above the valence-band top and 1.65 eV below the conduction-band bottom. (−1/−2) lies 2.48 eV above the valence-band top and 0.72 eV below the conduction-band bottom.", "Counting from the valence-band top, the study from r²SCAN's energies, in HSE06's gap of 2.5 eV, has (+3/0) at 0.82 eV; (0/−1) at 1.14 eV; (−1/−2) at 1.89 eV. That puts (+3/0) 1.67 eV, (0/−1) 1.36 eV and (−1/−2) 0.60 eV below HSE06's conduction-band bottom.", "At a charge of −2, with one unpaired electron and 38% of the atoms' spin on one B, it has 4 Zn at 2.05 to 2.08 Å, where Se had 4 Zn at 2.47 Å. At a charge of −1, with two unpaired electrons and 39% of the atoms' spin on one B, it has 4 Zn at 2.08 to 2.22 Å, where Se had 4 Zn at 2.47 Å. At a charge of 0, with three unpaired electrons and 43% of the atoms' spin on one B, it has 4 Zn at 2.29 Å, where Se had 4 Zn at 2.47 Å. At a charge of +3, it has 2 Se at 1.99 Å and 1 Zn at 2.06 Å, where Se had 4 Zn at 2.47 Å (of which 3 Zn are now 3.42 to 5.35 Å away), and lies 2.4 Å off the site, and one Se atom has moved 1.0 Å towards the defect's site.", "At a charge of +1 it can rearrange, but the best such structure that was found misses being stable by 0.04 eV where it comes nearest: it has 1 Se at 2.06 Å and 2 Zn at 2.10 Å, where Se had 4 Zn at 2.47 Å (of which 2 Zn are now 2.92 to 4.14 Å away), and lies 1.2 Å off the site, and one Se atom has moved 1.0 Å towards the defect's site.", "The defect's own relaxation in DD-RSH-CAM gained 0.05 eV at +3, 0.06 eV at +2, 0.04 eV at +1, 0.07 eV at 0, 0.05 eV at −1, 0.02 eV at −2 and 0.01 eV at −3.", "At a charge of 0 the defect can capture an electron from the conduction-band bottom, which frees 1.65 eV. The atoms then move, by 3.8 amu^½ Å in mass-weighted distance, and give 0.53 eV to phonons, so the emission peaks at 1.12 eV. Of that relaxation, 0.08 eV is the correction for the cell's size, mostly for the ions' polarisation beyond it. The motion and its forces are only those within the cell. By the forces that set off that motion, the phonons' mean energy is 31 meV, and so the Huang–Rhys factor is 17. That makes the band 0.30 eV wide at half its height in the cold, and 0.41 eV at 300 K. The two states' parabolas cross 0.59 eV up, which is the classical barrier to capture without light. Any error in DD-RSH-CAM's gap passes into these energies. Stiff modes rule the phonons' mean energy, so the Huang–Rhys factor is a lower bound. This hybrid's light, as it's calculated here, wasn't checked against measurement."]}, "run_times": ["HSE06 single point, with a search for lower states, in our DFT code, 2 runs (64 atoms): 236 to 373 s each on 8 vCPUs (AMD EPYC, Intel Xeon).", "HSE06 relaxation, with a search for lower states, in our DFT code, 13 runs (64 atoms): 92 to 2,600 s each on 8 vCPUs (AMD EPYC, Intel Xeon).", "HSE06 band edges of the host in our DFT code (16 atoms): 20 s on 16 vCPUs (AMD EPYC).", "HSE06 relaxation of the host's own cell in our DFT code (16 atoms): 105 s on 8 vCPUs (Intel Xeon).", "HSE06 band edges of the host in our DFT code (16 atoms): 64 s on 8 vCPUs (AMD EPYC).", "DD-RSH-CAM single point, with a search for lower states, in our DFT code, 2 runs (64 atoms): 449 to 558 s each on 8 vCPUs (AMD EPYC, Intel Xeon).", "DD-RSH-CAM relaxation, with a search for lower states, in our DFT code, 13 runs (64 atoms): 292 to 3,134 s each on 8 vCPUs (AMD EPYC, Intel Xeon).", "DD-RSH-CAM band edges of the host in our DFT code (16 atoms): 48 s on 16 vCPUs (AMD EPYC).", "DD-RSH-CAM relaxation of the host's own cell in our DFT code (16 atoms): 224 s on 8 vCPUs (Intel Xeon).", "DD-RSH-CAM band edges of the host in our DFT code (16 atoms): 260 s on 8 vCPUs (Intel Xeon).", "HSE06 single point of a reference in our DFT code, 2 runs (3 to 12 atoms): 17 to 18 s each on 8 vCPUs (AMD EPYC).", "r²SCAN single point, with a search for lower states, in our DFT code, 5 runs (64 atoms): 77 to 166 s each on 8 vCPUs (AMD EPYC, Intel Xeon).", "r²SCAN single point of a reference in our DFT code, 2 runs (3 to 12 atoms): 3 to 4 s each on 8 vCPUs (AMD EPYC).", "G₀W₀ of the host in our DFT code (16 atoms): 23 s on 16 vCPUs (AMD EPYC).", "G₀W₀ of a doped supercell in our DFT code, 2 runs (64 atoms): 81 to 84 s each on 16 vCPUs (AMD EPYC)."]}